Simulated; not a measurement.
{"formula": "Sr2MgN2", "space_group": "Ibam", "property": "refractive index and optical absorption", "method": {"name": "r²SCAN by independent particles, moved to HSE06's gap, without excitons, local fields, phonons or spin–orbit coupling", "program": "dft", "known_error": "In our tests on 54 crystals with direct gaps over 1.2 eV, it missed the refractive index measured below the gap by 3% on average, while Abbe numbers were about a quarter too high, and absorption near the edge was often only half the measured."}, "notes": ["The onsets share the error of HSE06's gap. In our tests on 150 semiconductors to which it gave 1 to 4 eV, HSE06 missed the measured gap by 0.3 eV on average, and was up to about 1 eV too narrow in ionic ones.", "Coordinates of k are in the reciprocal axes of the conventional cell.", "The remaining notes are on the crystal's structure and ground state.", "The gap in r²SCAN is typically 20 to 30% too narrow, by our tests."], "caution": "Some of these results are doubtful; see the notes after them.", "structure": {"cell": {"a": 6.058, "b": 10.223, "c": 5.507}, "sites": [["Sr", "8j", 0.1418, 0.35, 0], ["Mg", "4a", 0, 0, 0.25], ["N", "8j", 0.2138, 0.1029, 0]], "relaxed_in": "r²SCAN", "starting_structure": "a calculated one from the Alexandria database"}, "values": {"refractive_index_at_long_wavelengths": 2.35, "electronic_permittivity": 5.52, "refractive_index_at_589_nm": 2.56, "refractive_index_at_589_nm_by_polarisation": {"along a": 2.53, "along b": 2.43, "along c": 2.73}, "birefringence_at_long_wavelengths": 0.109, "birefringence_at_589_nm": 0.297, "abbe_number": null, "onset_of_direct_absorption_at_1_per_μm_eV": 2.13, "onset_above_band_gap_eV": 0.09, "onset_of_direct_absorption_at_10_per_μm_eV": 3.36, "direct_absorption_at_589_nm_per_μm": 0.89, "efficiency_of_an_ideal_solar_cell_0.5_μm_thick_by_direct_absorption_percent": 17.3}, "ground_state": {"method": "r²SCAN", "program": "dft", "energy_above_hull_meV_per_atom": 70, "magnetic_order": "none"}, "notes_on_the_results": {"notes": ["Every transition is moved up by 0.64 eV, which makes the least direct gap 2.03 eV, as in HSE06. That is also its band gap.", "The transition across r²SCAN's least direct gap, at the zone-boundary point k = (0, 1, 0), is weak: its Kane energy 2|p|²/m is 0.78 eV, as a mean over polarisations (0.00 along a, 0.00 along b and 2.4 along c). The first transition at that point whose mean Kane energy is 1 eV or more lies 2.21 eV higher.", "Some polarisation reaches 1 per μm at 2.05 eV, and at 3.17 eV all of them do, a spread of 1.12 eV. By axis, it is first reached at 3.17 eV along a, 2.89 eV along b and 2.05 eV along c.", "Up to 9 eV, the mean ε₂, smoothed by 0.1 eV, has peaks of 7.5 at 4.8 eV and 5.7 at 7.3 eV.", "Light of 589 nm lies above the direct gap, so the index there is the real part of a complex one, which we haven't tested and which can change fast with the wavelength. The mean index rises by 0.1197 from 656 to 486 nm, for an Abbe number of 13.1, which doesn't count, since the crystal absorbs at or near those wavelengths.", "Sunlight (AM1.5G) offers 13.8 mA/cm² above the band gap of 2.03 eV, of which a film 500 nm thick on a mirror, with no reflection at its front, absorbs 10.9. With only the radiative loss of a perfect absorber with that gap, a film's efficiency would be 17.3%."]}, "run_times": {"this_property": ["HSE06 single point with band energies (10 atoms, 5×5×5 k-mesh, bands at 2 k-points): 15 s on 16 vCPUs (AMD EPYC).", "r²SCAN single point with independent-particle optics (10 atoms, 5×5×5 k-mesh, 95 bands, k·p interpolation between the k-points): 32 s on 4 vCPUs (AMD EPYC).", "r²SCAN single point with independent-particle optics (10 atoms, 5×5×5 k-mesh, 1 k-point for the optics, 35 empty bands): 11 s on 4 vCPUs (AMD EPYC).", "Together these used 6.9 vCPU-minutes."]}}